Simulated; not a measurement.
{"compound": "BF3", "formula": "BF3", "g_per_mol": 67.8, "smiles": "FB(F)F", "crystal": "The start is a measured structure (Antipin et al., 1984, Doklady Akademii Nauk SSSR 279 892; COD 1511120). As it's used here, it's in P-1 and is made of molecules, with 8 BF3 in a primitive cell.", "method": "Plane-wave PAW DFT in VASP 6.6.1, at 520 eV, without spin–orbit coupling. rev-vdW-DF2 relaxed the crystal, with its cell and in its starting symmetry unless a mode at Γ proved clearly unstable, and the free molecule. r²SCAN-D4, r²SCAN+rVV10 and, in all but the dearest crystals, PBE0-D4 are single points on those structures. The compound is taken to stay this crystal and to evaporate whole: melting, other crystal forms, the loss of a ligand and decomposition weren't calculated, so a value doesn't show that it can be sublimed. Each molecule is in a cube that keeps it over 9 Å from its images, with a dipole correction. The crystal's k-mesh is 4×2×2 for its energies, in a primitive cell of 4.7×7.3×14.0 Å. PBE0's exact exchange is cut off at 7 Å in both phases. No larger or smaller molecule was tried in the vapour. Every method shares rev-vdW-DF2's harmonic vibrations. The crystal has no thermal expansion or disorder, which overstates the entropy of sublimation and the pressure. The gas is ideal, with one conformer and any mirror image. Above its melting point the real pressure is the liquid's, which is lower. The vibrations come from finite differences, of 0.015 Å in the gas and 0.015 Å in the crystal, in a cell of 160 atoms at one k-point, with Phonopy and no dipole–dipole correction. Imaginary modes count as real, and none as under 8 cm⁻¹.", "known_errors": ["In a check against measurements, rev-vdW-DF2 met our marks for enthalpies and temperatures, but missed our mark for changes between like compounds. They're mostly halides, carbonyls, cyclopentadienyls and β-diketonates, with no amide or alkoxide. Some vibrations, single points and gases' shapes were redone after its first scores.", "On 69 measured crystals the enthalpy's mean error was 13% in rev-vdW-DF2, 13% in r²SCAN-D4, 19% in r²SCAN+rVV10 and 11% in PBE0-D4, with biases of +8%, +3%, +17% and +3%. Part of that is the measurements', as two of one compound differ by 13% on average, in the 39 that have several. In rev-vdW-DF2 the change between 92 like pairs was off by 14 kJ/mol (81% of its mean size), with the right sign in 40 of the 53 changes of 10 kJ/mol or more.", "On 29, the kelvins at which a measured pressure is reached were off by 8%, 12%, 8% and 12%, in that order of methods, and the pressures by a mean 1.0, 1.6, 1.0 and 1.7 powers of ten. For the 16 metal-organics, hypothetical packings included, log10 of the calculated pressure over the measured one averaged +1.2, +1.9, +0.1 and +2.4, and 9 M(acac)3's entropies of sublimation were 12 to 20% too high, which r²SCAN+rVV10's high enthalpies offset.", "Hypothetical packings were off by 24% in 25 enthalpies and 15% in 6 temperatures, in rev-vdW-DF2. The worst temperature, ZrBr4's, was off by -44%.", "A second DFT program, our DFT code, repeated 44 early crystals' static energies on the same structures. It differed by a mean 1.5% in r²SCAN+rVV10, but was always lower in rev-vdW-DF2: by 4 to 7% for compounds with carbon, and by up to 18% for halides.", "In small crystals, 680 eV (six tested) or finer grids (five) moved the static energies by 0.6% at most. Another 3 Å on the least vacuum and the mesh's least repeat (eleven) moved them by up to 0.3%, or 2% in SbI3. A larger cell for the vibrations moved six crystals' entropies by up to 1.6%, and their lowest optical modes by up to 7%, but in 39 whose first cell had forces of over 0.04 eV/Å it moved the entropy by up to 6%, and in 17 of those a low mode by 10 to 58%. ", "For a random 30 early molecules of over 35 atoms, a longer search of the gas's shapes, from another seed, gained at most 0.6 kJ/mol (0.3% of the static energy). "], "spin": {"net_unpaired_electrons": "0", "about": "No other spin of the crystal's own molecule was calculated."}, "sublimation": [{"change": "BF3, crystal → BF3, gas", "static_energy_kJ_per_mol": {"rev-vdW-DF2": 26.8, "r²SCAN-D4": 33.5, "r²SCAN+rVV10": 37.1, "PBE0-D4": 27.9, "range": "10.3 kJ/mol, 33% of their mean size"}, "enthalpy_at_298_K_kJ_per_mol": {"rev-vdW-DF2": 22.1, "r²SCAN-D4": 28.8, "r²SCAN+rVV10": 32.4, "PBE0-D4": 23.2, "range": "10.3 kJ/mol, 39% of their mean size"}, "entropy_at_298_K_and_1_bar_J_per_mol_K": 137, "zero_point_change_kJ_per_mol": -2.1}], "vapour_pressure_over_the_crystal": {"°C": [-200, -150, -100, 25], "log10_Pa": {"rev-vdW-DF2": [-5.0, 2.3, 5.3, 8.3], "r²SCAN-D4": [-9.8, -0.5, 3.3, 7.1], "r²SCAN+rVV10": [-12.3, -2.0, 2.2, 6.5], "PBE0-D4": [-5.8, 1.9, 5.0, 8.1], "range": [7.3, 4.3, 3.1, 1.8]}, "K_at_which_it_is_133_Pa_(1_Torr)": {"rev-vdW-DF2": 121, "r²SCAN-D4": 154, "r²SCAN+rVV10": 172, "PBE0-D4": 126, "range": "51 K, 36% of their mean size"}}, "parts_of_the_first_static_energy_kJ_per_mol": {"parting_the_rigid_molecules_in_rev-vdW-DF2": 26.9, "their_relaxing_in_the_gas_in_rev-vdW-DF2": -0.2, "the_D4_term_of_r²SCAN-D4": 9.8, "the_D4_term_of_PBE0-D4": 18.3}, "in_rev-vdW-DF2": {"mean_bonds_Å": {"measured": {"B–F": 1.289}, "relaxed_crystal": {"B–F": 1.329}, "gas": {"B–F": 1.327}}, "crystal": {"density_g_per_cm3": 1.98, "short_contacts_between_molecules_Å": {"F···B": 2.61, "B···B": 3.65, "F···F": 2.85}, "lowest_optical_modes_at_Γ_cm-1": "7 20 22 23 27 31 36 36 38 40 40 44", "space_group": "P-1", "hall_symbol": "-P 1", "cell_Å_and_degrees": [4.667, 7.3, 13.988, 85.623, 88.807, 73.156], "fractional_sites": "F 0.7189 0.8105 0.0726; F 0.4673 0.5999 0.1358; F 0.2581 0.9246 0.1434; F 0.5441 0.9013 0.6210; F 0.2660 0.7046 0.5799; F 0.7214 0.5749 0.6555; F 0.2524 0.7715 0.9483; F 0.2414 0.7883 0.7838; F 0.9232 0.6502 0.8709; F 0.2355 0.3046 0.5512; F 0.2571 0.2635 0.7156; F 0.9250 0.1531 0.6337; B 0.4827 0.7784 0.1168; B 0.5094 0.7268 0.6184; B 0.1380 0.7354 0.8678; B 0.1383 0.2393 0.6333"}, "gas": {"BF3": {"search": "The learned potential OrbMol-v2 relaxed 8 shaken starts, with any groups turned, and no other isomer tried. DFT relaxed the shape that it has in the crystal's start, and the potential's lowest. They ended within 0.3 kJ/mol.", "dipole_D": 0.0, "symmetry_within_0.3_Å": {"symmetry_number": 6}, "lowest_modes_cm-1": "453 453 654 847 1395 1395", "structure_Å": "F -1.010 -0.492 0.707; F 0.749 0.974 0.501; F 0.261 -0.482 -1.208; B 0.000 0.000 0.000"}}}, "run_times": ["r²SCAN single point on a molecule, to choose its spin, in VASP (4 atoms): 29 s on 16 vCPUs (Intel Xeon).", "rev-vdW-DF2 relaxation of a crystal and its cell in VASP (32 atoms): 588 s on 16 vCPUs (AMD EPYC).", "rev-vdW-DF2 force constants of a crystal by finite differences in VASP, 4 runs (160 atoms): 4,066 to 4,532 s each on 16 vCPUs (AMD EPYC, Intel Xeon).", "phonons and free energies from the force constants, in Phonopy (32 atoms): 4 s on 4 vCPUs (Intel Xeon).", "single points on a crystal, up to r²SCAN+rVV10, in VASP (32 atoms): 231 s on 16 vCPUs (AMD EPYC).", "single points on a crystal, up to PBE0, in VASP (32 atoms): 2,183 s on 16 vCPUs (AMD EPYC).", "rev-vdW-DF2 single point on a molecule in its crystal's shape, in VASP (4 atoms): 47 s on 16 vCPUs (Intel Xeon).", "a search of a molecule's shapes, with the learned potential OrbMol-v2 (4 atoms): 12 s on 8 vCPUs (AMD EPYC).", "rev-vdW-DF2 relaxation of a molecule in VASP, 2 runs (4 atoms): 159 to 221 s each on 16 vCPUs (AMD EPYC, Intel Xeon).", "rev-vdW-DF2 force constants of a molecule by finite differences in VASP (4 atoms): 439 s on 16 vCPUs (AMD EPYC).", "single points on a molecule, up to r²SCAN+rVV10, in VASP (4 atoms): 174 s on 16 vCPUs (AMD EPYC).", "single points on a molecule, up to PBE0, in VASP (4 atoms): 57 s on 16 vCPUs (AMD EPYC)."]}